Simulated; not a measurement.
{"formula": "C8H14CuO12", "space_group": "P2_1", "property": "electric field gradients and quadrupole couplings", "method": {"name": "r²SCAN+rVV10", "program": "dft", "known_error": "In our tests on 74 crystals, none a known magnet or with a U, 83 quadrupole couplings lay typically 10% from the measured ones, but small ones can be far off, and in four salts with nearly degenerate d orbitals Fe's Mössbauer splittings were mostly 1.6 to 3 times too large."}, "notes": ["The gradients are for atoms at rest. Vzz is the tensor's principal value of largest size. A coupling is the size of eQVzz/h, for the isotope's tabulated quadrupole moment Q (Stone, IAEA, INDC(NDS)-0833, 2021). A site's number counts its element's sites in the structure's order.", "The gradients are those of the magnetic state, whose order, uneven filling of the orbitals or slight distortion can give a site a gradient or an asymmetry that the structure's symmetry forbids. Where it makes a site's atoms differ, the largest is given. An NQR line leaves out the hyperfine field of that order, which would split it.", "Our tests had no ²H. Where water or a CH₃, NH₃ or NH₄ group turns, a measured coupling is an average, and can be far smaller.", "The remaining notes are on the crystal's structure and ground state.", "r²SCAN binds monovalent Cu in oxides too weakly against divalent Cu and the metal, by about 0.1 eV for each Cu atom in our test against measurement. So it makes Cu₂O unstable against CuO and Cu, though the real one is stable.", "Without a U, the gap in r²SCAN+rVV10 of a compound with moments on an open d shell can be several times too narrow.", "r²SCAN+rVV10 can choose the wrong magnetic order, or give one to a crystal that really has none."], "caution": "Some of these results are doubtful; see the notes after them.", "structure": {"cell": {"a": 7.529, "b": 10.064, "c": 7.907, "beta": 93.15}, "sites": [["Cu", "2a", 0.2267, 0.0008, 0.2409], ["H", "2a", -0.0078, 0.1595, 0.6437], ["H", "2a", 0.0591, 0.5469, 0.1938], ["H", "2a", 0.059, 0.7408, -0.0113], ["H", "2a", 0.0934, 0.402, 0.8745], ["H", "2a", 0.0763, 0.8695, 0.5654], ["H", "2a", 0.1403, 0.6028, 0.6469], ["H", "2a", 0.2085, 0.4888, 0.5316], ["H", "2a", 0.3101, 0.4993, 0.0237], ["H", "2a", 0.3844, 0.3973, 0.897], ["H", "2a", 0.3864, 0.2685, 0.1713], ["H", "2a", 0.4359, 0.1432, 0.777], ["H", "2a", 0.4415, 0.4412, 0.3882], ["H", "2a", 0.4444, 0.5917, 0.661], ["H", "2a", 0.492, 0.3204, 0.5451], ["C", "2a", 0.0054, 0.1413, 0.7797], ["C", "2a", 0.0863, 0.7516, 0.1257], ["C", "2a", 0.1825, 0.2554, 0.3428], ["C", "2a", 0.1974, 0.1292, 0.8402], ["C", "2a", 0.2879, 0.7451, 0.1549], ["C", "2a", 0.3187, 0.8428, 0.6467], ["C", "2a", 0.3777, 0.2455, 0.3061], ["C", "2a", 0.4938, 0.3406, 0.4098], ["O", "2a", 0.0282, 0.8794, 0.1795], ["O", "2a", 0.0894, 0.1505, 0.3174], ["O", "2a", 0.1206, 0.3631, 0.3904], ["O", "2a", 0.2009, 0.8747, 0.5224], ["O", "2a", 0.2446, 0.1037, 0.9868], ["O", "2a", 0.2469, 0.5611, 0.6072], ["O", "2a", 0.2821, 0.4164, 0.9626], ["O", "2a", 0.2791, 0.8196, 0.7907], ["O", "2a", 0.3112, 0.1506, 0.7224], ["O", "2a", 0.364, 0.6353, 0.148], ["O", "2a", 0.3717, 0.853, 0.1854], ["O", "2a", 0.4237, 0.1092, 0.3356]], "relaxed_in": "r²SCAN+rVV10", "starting_structure": "a measured one from the Crystallography Open Database"}, "values": {"sites": {"Cu": {"Vzz_1e21_V_per_m2": -16.7, "asymmetry": 0.3, "Vzz_axis": "at 88° to its shortest bond (to O)", "isotope": "63Cu", "quadrupole_coupling_size_MHz": 89.1, "highest_NQR_line_MHz": 45.2}, "H1": {"Vzz_1e21_V_per_m2": 2.74, "asymmetry": 0.03, "isotope": "2H", "quadrupole_coupling_size_MHz": 0.189, "highest_NQR_line_MHz": 0.143}, "H2": {"Vzz_1e21_V_per_m2": 2.71, "asymmetry": 0.02, "isotope": "2H", "quadrupole_coupling_size_MHz": 0.187, "highest_NQR_line_MHz": 0.141}, "H3": {"Vzz_1e21_V_per_m2": 2.52, "asymmetry": 0.08, "isotope": "2H", "quadrupole_coupling_size_MHz": 0.174, "highest_NQR_line_MHz": 0.134}, "H4": {"Vzz_1e21_V_per_m2": 2.18, "asymmetry": 0.21, "isotope": "2H", "quadrupole_coupling_size_MHz": 0.151, "highest_NQR_line_MHz": 0.121}, "H5": {"Vzz_1e21_V_per_m2": 2.18, "asymmetry": 0.14, "isotope": "2H", "quadrupole_coupling_size_MHz": 0.151, "highest_NQR_line_MHz": 0.118}, "H6": {"Vzz_1e21_V_per_m2": 3.7, "asymmetry": 0.12, "isotope": "2H", "quadrupole_coupling_size_MHz": 0.256, "highest_NQR_line_MHz": 0.2}, "H7": {"Vzz_1e21_V_per_m2": 3.61, "asymmetry": 0.15, "isotope": "2H", "quadrupole_coupling_size_MHz": 0.25, "highest_NQR_line_MHz": 0.197}, "H8": {"Vzz_1e21_V_per_m2": 3.34, "asymmetry": 0.14, "isotope": "2H", "quadrupole_coupling_size_MHz": 0.231, "highest_NQR_line_MHz": 0.181}, "H9": {"Vzz_1e21_V_per_m2": 3.9, "asymmetry": 0.12, "isotope": "2H", "quadrupole_coupling_size_MHz": 0.269, "highest_NQR_line_MHz": 0.21}, "H10": {"Vzz_1e21_V_per_m2": 2.5, "asymmetry": 0.06, "isotope": "2H", "quadrupole_coupling_size_MHz": 0.173, "highest_NQR_line_MHz": 0.132}, "H11": {"Vzz_1e21_V_per_m2": 2.26, "asymmetry": 0.12, "isotope": "2H", "quadrupole_coupling_size_MHz": 0.156, "highest_NQR_line_MHz": 0.122}, "H12": {"Vzz_1e21_V_per_m2": 2.68, "asymmetry": 0.02, "isotope": "2H", "quadrupole_coupling_size_MHz": 0.185, "highest_NQR_line_MHz": 0.14}, "H13": {"Vzz_1e21_V_per_m2": 2.4, "asymmetry": 0.24, "isotope": "2H", "quadrupole_coupling_size_MHz": 0.166, "highest_NQR_line_MHz": 0.134}, "H14": {"Vzz_1e21_V_per_m2": 2.71, "asymmetry": 0.03, "isotope": "2H", "quadrupole_coupling_size_MHz": 0.187, "highest_NQR_line_MHz": 0.142}, "C1": {"Vzz_1e21_V_per_m2": -1.1, "asymmetry": 0.75}, "C2": {"Vzz_1e21_V_per_m2": 3.89, "asymmetry": 0.4}, "C3": {"Vzz_1e21_V_per_m2": 4.05, "asymmetry": 0.52}, "C4": {"Vzz_1e21_V_per_m2": 3.87, "asymmetry": 0.78}, "C5": {"Vzz_1e21_V_per_m2": 3.96, "asymmetry": 0.43}, "C6": {"Vzz_1e21_V_per_m2": 3.82, "asymmetry": 0.85}, "C7": {"Vzz_1e21_V_per_m2": 4.17, "asymmetry": 0.43}, "C8": {"Vzz_1e21_V_per_m2": 0.83, "asymmetry": 1.0}, "O1": {"Vzz_1e21_V_per_m2": -16.5, "asymmetry": 0.77, "isotope": "17O", "quadrupole_coupling_size_MHz": 10.2, "highest_NQR_line_MHz": 2.8}, "O2": {"Vzz_1e21_V_per_m2": 10.1, "asymmetry": 0.63, "isotope": "17O", "quadrupole_coupling_size_MHz": 6.25, "highest_NQR_line_MHz": 1.76}, "O3": {"Vzz_1e21_V_per_m2": -11.9, "asymmetry": 0.62, "isotope": "17O", "quadrupole_coupling_size_MHz": 7.38, "highest_NQR_line_MHz": 2.08}, "O4": {"Vzz_1e21_V_per_m2": 12.0, "asymmetry": 0.32, "isotope": "17O", "quadrupole_coupling_size_MHz": 7.41, "highest_NQR_line_MHz": 2.18}, "O5": {"Vzz_1e21_V_per_m2": -14.4, "asymmetry": 0.26, "isotope": "17O", "quadrupole_coupling_size_MHz": 8.89, "highest_NQR_line_MHz": 2.63}, "O6": {"Vzz_1e21_V_per_m2": -14.8, "asymmetry": 0.69, "isotope": "17O", "quadrupole_coupling_size_MHz": 9.16, "highest_NQR_line_MHz": 2.55}, "O7": {"Vzz_1e21_V_per_m2": -14.3, "asymmetry": 0.73, "isotope": "17O", "quadrupole_coupling_size_MHz": 8.85, "highest_NQR_line_MHz": 2.45}, "O8": {"Vzz_1e21_V_per_m2": -14.6, "asymmetry": 0.05, "isotope": "17O", "quadrupole_coupling_size_MHz": 9.02, "highest_NQR_line_MHz": 2.7}, "O9": {"Vzz_1e21_V_per_m2": 11.9, "asymmetry": 0.13, "isotope": "17O", "quadrupole_coupling_size_MHz": 7.34, "highest_NQR_line_MHz": 2.2}, "O10": {"Vzz_1e21_V_per_m2": -11.4, "asymmetry": 0.67, "isotope": "17O", "quadrupole_coupling_size_MHz": 7.08, "highest_NQR_line_MHz": 1.98}, "O11": {"Vzz_1e21_V_per_m2": 9.94, "asymmetry": 0.74, "isotope": "17O", "quadrupole_coupling_size_MHz": 6.15, "highest_NQR_line_MHz": 1.7}, "O12": {"Vzz_1e21_V_per_m2": -16.4, "asymmetry": 0.78, "isotope": "17O", "quadrupole_coupling_size_MHz": 10.1, "highest_NQR_line_MHz": 2.78}}}, "ground_state": {"method": "r²SCAN+rVV10", "program": "dft", "energy_above_hull_meV_per_atom": 110, "magnetic_order": "ferromagnetic", "kind_of_order_is_decided_in_this_method": false}, "notes_on_the_results": {"notes": ["By Löwdin's projections, Cu's d orbitals hold 9.25 electrons, and dxy + dx²−y² − (dxz + dyz)/2 − dz² is −0.66, with z along the axis of Vzz. These counts move charge from anions to cations, so they compare only between sites with like neighbours, and to about 0.03 electron. A positive imbalance makes Vzz more positive, but uneven p orbitals, which aren't counted, often outweigh it.", "Where the asymmetry is near 1, Vzz's sign and axis say little.", "The remaining notes are on the crystal's structure and ground state.", "Its volume ends 6% smaller than in the measured structure from which it began. The calculation leaves out thermal and zero-point expansion.", "The magnetic order is undecided, since the lowest states are too close to rank with confidence. The spins lie 7.1 Å or more apart and hardly couple, so they would be paramagnetic at all but the lowest temperatures."]}, "run_times": {"this_property": ["r²SCAN+rVV10 single point with electric field gradients (70 atoms, 72 k-points, spin-polarised): 72 s on 16 vCPUs (AMD EPYC).", "r²SCAN+rVV10 single point (70 atoms, 72 k-points, spin-polarised): 4.5 min on 16 vCPUs (Intel Xeon).", "Together these used 91 vCPU-minutes."]}}